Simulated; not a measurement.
{"formula": "Ga3AlN4", "space_group": "Pm", "property": "point defect", "of": {"defect": "N vacancy", "site": ["N", "1a", 0.879, 0, 0.6653]}, "method": {"name": "HSE06 supercell at one k-point, with the atoms held where r²SCAN left them after a search in PBEsol, and corrected for its size", "program": "VASP 6.6.1, with our DFT code for the band gap and the permittivities, and pydefect 0.10.1 for the correction", "known_error": "Seven anion vacancies' levels were 0.5 eV from measured ones on average."}, "notes": ["The remaining notes are on the crystal's structure and ground state.", "The gap in r²SCAN is typically 20 to 30% too narrow, by our tests."], "caution": "Some of these results are doubtful; see the notes after them.", "structure": {"cell": {"a": 5.139, "b": 3.163, "c": 5.477, "beta": 90.04}, "sites": [["Ga", "1a", 0, 0, 0], ["Ga", "1a", 0.4994, 0, 0.6653], ["Ga", "1b", 0.0001, 0.5, 0.4964], ["Al", "1b", 0.4987, 0.5, 0.1642], ["N", "1a", 0.3819, 0, 0.0055], ["N", "1a", 0.879, 0, 0.6653], ["N", "1b", 0.3798, 0.5, 0.4909], ["N", "1b", 0.8675, 0.5, 0.1642]], "relaxed_in": "r²SCAN", "starting_structure": "a calculated one from the Materials Project"}, "values": {"host_band_gap_eV": 3.72, "stable_charges": [3, 1, 0, -1], "further_charges_may_be_stable": true, "transition_levels": [{"charges": "+3/+1", "above_valence_band_eV": 0.42, "below_conduction_band_eV": 3.3}, {"charges": "+1/0", "above_valence_band_eV": 3.34, "below_conduction_band_eV": 0.38}, {"charges": "0/-1", "above_valence_band_eV": 3.47, "below_conduction_band_eV": 0.24}]}, "ground_state": {"method": "r²SCAN", "program": "our DFT code", "energy_above_hull_meV_per_atom": 4, "magnetic_order": "none"}, "notes_on_the_results": {"notes": ["Charges from +3 to −3 were calculated, in a supercell of 64 atoms whose images lie 9.8 Å apart. There, at one mean-value k-point, away from Γ, VASP relaxed 21 defect structures with PBEsol, and then, with r²SCAN, the best at each charge that the defect held. A relaxation stops, often at its first step in the second functional, once it is predicted to gain under 4 meV more in the first or 8 meV in the second, and that gain is counted. One that runs out of steps may have up to 50 meV left. The size correction (after Kumagai and Oba) uses a static permittivity of 9.0 to 10.1 by axis. Of three sites it is on the one that is lowest at a charge of +3, by 0.21 and 0.83 eV in PBEsol. Its other charges were started only there, and on another site its levels may differ. Of the four sites that N has, only three were calculated.", "VASP then ran HSE06 on five of the defect's structures and on the perfect cell, with the atoms held. Those are the states that were stable in r²SCAN or might become so, and the hybrid hasn't tested any other charge. The valence-band top is the perfect cell's highest level, moved by r²SCAN's step from its k-point to the true top, and the gap of 3.7 eV is HSE06's by our DFT code.", "As the Fermi level rises through the gap, the defect's charge goes from +3 to +1, then 0, then −1. (+3/+1) lies 0.42 eV above the valence-band top and 3.30 eV below the conduction-band bottom. It takes more than one electron at once, but there the charge +2 lies 0.03 eV higher, so near that a negative U isn't shown. (+1/0) lies 3.34 eV above the valence-band top and 0.38 eV below the conduction-band bottom. (0/−1) lies 3.47 eV above the valence-band top and 0.24 eV below the conduction-band bottom.", "Counting from the valence-band top, the study from r²SCAN's energies, in the same gap, has (+3/+1) at 0.36 eV; (+1/0) at 3.20 eV; (0/−1) at 3.45 eV.", "At a charge of +3, its 4 nearest Ga (at first 1.94 Å away) move about 0.4 Å outwards. At a charge of +1, its 4 nearest Ga (at first 1.94 Å away) move by under 0.05 Å on average. At a charge of 0, with one unpaired electron and 52% of the atoms' spin on three Ga and one N, its 4 nearest Ga (at first 1.94 Å away) move about 0.05 Å inwards. At a charge of −1, its 4 nearest Ga (at first 1.94 Å away) move about 0.15 Å inwards.", "The charge 0 is stable by only 0.07 eV, which is within this method's error, so it may not be stable at all. HSE06 often makes so wide a gap too narrow, by a few tenths of an eV or, in the widest, by over 2 eV, so levels may lie further from one edge or both than is given, and one just inside the true gap may be missed.", "The remaining notes are on the crystal's structure and ground state.", "An estimate puts this formula's other structure higher. It rests on a stored DFT result in our DFT code's r²SCAN."]}, "run_times": {"this_property": ["Our DFT code, r²SCAN single point (8 atoms, 90 k-points): 5 s on 4 vCPUs (AMD EPYC 9R45).", "Our DFT code, HSE06 single point with band energies (8 atoms, 108 k-points, bands at 1 k-point): 26 s on 16 vCPUs (Intel Xeon).", "Our DFT code, r²SCAN single point with band energies (8 atoms, 216 k-points, bands at 4 k-points): 6 s on 4 vCPUs (AMD EPYC 9R45).", "Our DFT code, r²SCAN DFPT Γ-point phonons, permittivity and Born charges with their ground state (8 atoms, 168 k-points, further k-points of its own for the field's response): 50 s on 4 vCPUs (Intel Xeon Platinum 8488C).", "pydefect, finite-size charge corrections, 28 runs: 2 to 3 s each on 4 vCPUs (Intel Xeon), summing to 66 s.", "Its runs, timed or not, include those on the perfect crystal, and the semilocal search for the defect's structures."]}}